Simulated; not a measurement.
{"formula": "Ti2RuIr", "space_group": "P4/mmm", "property": "electric field gradients and quadrupole couplings", "method": {"name": "r²SCAN", "program": "dft", "known_error": "These runs use's own PAW data, which differ from the ground state's."}, "notes": ["The gradients are for atoms at rest. Vzz is the tensor's principal value of largest size. A coupling is the size of eQVzz/h, for the isotope's tabulated quadrupole moment Q (Stone, IAEA, INDC(NDS)-0833, 2021).", "Spin–orbit coupling is left out, which can move the gradients at and beside Ir. In our tests it moved some heavy elements' by next to nothing, and Bi's in Bi₂Se₃ by over half."], "caution": "Some of these results are doubtful; see the notes after them.", "values": {"sites": {"Ti": {"Vzz_1e21_V_per_m2": 0.17, "asymmetry": 0.0, "isotope": "49Ti", "quadrupole_coupling_size_MHz": 1.03, "highest_NQR_line_MHz": 0.221}, "Ru": {"Vzz_1e21_V_per_m2": 0.56, "asymmetry": 0.0, "isotope": "101Ru", "quadrupole_coupling_size_MHz": 6.19, "highest_NQR_line_MHz": 1.86}, "Ir": {"Vzz_1e21_V_per_m2": -10.8, "asymmetry": 0.0, "Vzz_axis": "along c", "isotope": "191Ir", "quadrupole_coupling_size_MHz": 213, "highest_NQR_line_MHz": 107}}}, "structure": {"cell": {"a": 3.107, "c": 6.065}, "sites": [["Ti", "2g", 0, 0, 0.2471], ["Ru", "1c", 0.5, 0.5, 0], ["Ir", "1d", 0.5, 0.5, 0.5]], "relaxed_in": "r²SCAN", "starting_structure": "a calculated one from the Alexandria database"}, "ground_state": {"method": "r²SCAN", "program": "dft", "energy_above_hull_meV_per_atom": 42, "magnetic_order": "none"}, "notes_on_the_results": {"notes": ["By Löwdin's projections in the DFT code, Ir's d orbitals hold 8.02 electrons, and dxy + dx²−y² − (dxz + dyz)/2 − dz² is +0.05, with z along the axis of Vzz. These counts move charge from anions to cations, so they compare only between sites with like neighbours, and to about 0.03 electron. A positive imbalance makes Vzz more positive, but uneven p orbitals, which aren't counted, often outweigh it.", "The gradient at Ir is less sure than the known error says.", "At Ti and Ru, a coarser mesh of k-points may change the gradient by up to a quarter, or by 0.04 × 10²¹ V/m² where it is small.", "The remaining notes are on the crystal's structure and ground state.", "Another structure of this formula, one from the Materials Project in space group Fm-3m, lies 7 meV per atom below the crystal."]}, "run_times": {"this_property": ["r²SCAN single point with electric field gradients (4 atoms, 16,848 k-points): 1.8 min on 4 vCPUs (Intel Xeon).", "r²SCAN single point with electric field gradients on a coarser k-mesh as a check (4 atoms, 6,498 k-points): 26 s on 4 vCPUs (Intel Xeon).", "r²SCAN single point (4 atoms, 3,584 k-points): 36 s on 4 vCPUs (Intel Xeon).", "Together these used 11 vCPU-minutes."]}}